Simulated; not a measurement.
{"formula": "Sc6SbP3S2", "space_group": "C2/m", "property": "orbital make-up of the electronic states", "method": {"name": "r²SCAN, with Löwdin's projections of the states", "program": "our DFT code", "known_error": "In our tests on 61 crystals, our DFT code and VASP agreed within 0.05 eV on a centre and 1 point on a share nine times in ten, but another choice of orbitals often changes a share by 10 to 60% of itself, and typically moves a centre by 0.1 eV, or by 0.3 for an early metal's d and 0.7 for a metal's p."}, "notes": ["Our DFT code projects the states on free atoms' orbitals, made orthogonal by Löwdin's method, and our own script averages over energy, so counts and shares are approximate.", "A shell's centre is the mean energy of the middle 80% of its filled states, over all its element's atoms, and its marks are the means around their 10% and 90% points. Its count includes its share of the bonds, so a formally empty shell has one too.", "Energies are from the Fermi level, and states are counted down to −17 eV. A shell may have gaps between its marks, so its centre is a mean and needn't be a level. Weight in a distant band can pull a mark far out, and the centre too.", "Densities of states are of both spins, and are converged to about 5%, except beside narrow peaks and in dips. Those at the Fermi level are averaged over about 0.1 eV, so beside a steep edge they take in its tail.", "The rest of the states lies in shells that aren't named, such as most elements' outer s, or in no orbital, as between the atoms. Most metals' empty p shells aren't projected on, so their neighbours' counts and shares take in part of that weight.", "The d shell of Sc is wide enough to take in part of the neighbours' states, so its weight in the filled states and at the Fermi level can be too high.", "These states are calculated without spin–orbit coupling, which would split Sb 5p."], "values": {"filled_shells": {"Sc 3d": {"electrons_per_atom": 1.8, "centre_eV": -3.25, "lower_mark_eV": null, "upper_mark_eV": -0.6}, "Sb 5s": {"electrons_per_atom": 1.5, "centre_eV": -9.85, "lower_mark_eV": -10.4, "upper_mark_eV": -8.2}, "Sb 5p": {"electrons_per_atom": 3.9, "centre_eV": -2.84, "lower_mark_eV": -5.1, "upper_mark_eV": -1.4}, "P 3p": {"electrons_per_atom": 4.1, "centre_eV": -3.44, "lower_mark_eV": -5.1, "upper_mark_eV": -2.3}, "S 3p": {"electrons_per_atom": 4.8, "centre_eV": -4.93, "lower_mark_eV": -6.0, "upper_mark_eV": -3.4}}, "states_at_the_fermi_level_per_eV_per_atom": 0.32, "mean_states_per_eV_per_atom_in_ranges_from_the_fermi_level": {"−1.5 to 0 eV": 0.16, "−0.3 to 0 eV": 0.27, "0 to 0.3 eV": 0.37, "0 to 1.5 eV": 0.66}, "shares_at_the_fermi_level_percent": {"Sc 3d": 82, "P 3p": 5, "Sb 5p": 3, "S 3p": 3, "the rest": 6}, "states_at_the_fermi_level_per_eV_per_atom_of_its_element": {"Sc 3d": 0.52, "Sb 5s": 0.002, "Sb 5p": 0.13, "P 3p": 0.061, "S 3p": 0.057}}, "structure": {"cell": {"a": 16.608, "b": 3.795, "c": 7.657, "beta": 103.59}, "sites": [["Sc", "4i", 0.1656, 0, 0.5896], ["Sc", "4i", 0.1751, 0, 0.0819], ["Sc", "4i", 0.5006, 0, 0.7294], ["Sb", "2a", 0, 0, 0], ["P", "2c", 0, 0, 0.5], ["P", "4i", 0.3345, 0, 0.1688], ["S", "4i", 0.3305, 0, 0.6619]], "relaxed_in": "r²SCAN", "starting_structure": "a calculated one from the Alexandria database"}, "ground_state": {"method": "r²SCAN", "program": "our DFT code", "energy_above_hull_meV_per_atom": 46, "magnetic_order": "none"}, "notes_on_the_results": {"notes": ["Part of Sc 3d lies far down, among the s bands, which pull its lower mark down to −8.1 eV, so that isn't given as a value.", "Within 1.5 eV of the Fermi level the density of states, per eV and atom and averaged over about 0.1 eV, is highest (1.27) at the upper end of that range. Within 1.5 eV of the Fermi level it is lowest (0.11) at −0.85 eV."]}, "run_times": {"this_property": ["Our DFT code, r²SCAN single point with density of states (12 atoms, 500 k-points, 2,916-point k-mesh for the density of states): 85 s on 16 vCPUs (AMD EPYC)."]}}